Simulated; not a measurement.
{"formula": "MgCdIn2Cl6", "space_group": "P4mm", "property": "orbital make-up of the electronic states", "method": {"name": "r²SCAN+rVV10, with Löwdin's projections of the states", "program": "our DFT code", "known_error": "In our tests on 61 crystals, our DFT code and VASP agreed within 0.05 eV on a centre and 1 point on a share nine times in ten, but another choice of orbitals often changes a share by 10 to 60% of itself, and typically moves a centre by 0.1 eV, or by 0.3 for an early metal's d and 0.7 for a metal's p."}, "notes": ["Our DFT code projects the states on free atoms' orbitals, made orthogonal by Löwdin's method, and our own script averages over energy, so counts and shares are approximate.", "A shell's centre is the mean energy of the middle 80% of its filled states, over all its element's atoms, and its marks are the means around their 10% and 90% points. Its count includes its share of the bonds, so a formally empty shell has one too.", "In our tests against measurement (in arXiv:1505.05245 and arXiv:2007.11150), r²SCAN put the d states of Zn and Cd 1.6 to 3.2 eV too high.", "Energies are from the valence-band top, and states are counted down to −17 eV. A shell may have gaps between its marks, so its centre is a mean and needn't be a level. Weight in a distant band can pull a mark far out, and the centre too.", "The shares of the highest filled and the lowest empty state are means over any states that are degenerate with them. Those within 0.3 eV can differ, since a flatter band nearby can outweigh that state.", "These states are calculated without spin–orbit coupling, which would split In 5p.", "The remaining notes are on the crystal's structure and ground state.", "The gap of a halide in r²SCAN+rVV10 is typically 25 to 35% too narrow, by our tests."], "caution": "Some of these results are doubtful; see the notes after them.", "structure": {"cell": {"a": 7.143, "c": 5.076}, "sites": [["Mg", "1a", 0, 0, 0], ["Cd", "1b", 0.5, 0.5, 0.0028], ["In", "2c", 0.5, 0, 0.5641], ["Cl", "1a", 0, 0, 0.4874], ["Cl", "1b", 0.5, 0.5, 0.496], ["Cl", "4d", 0.2434, 0.2434, 0.9727]], "relaxed_in": "r²SCAN+rVV10", "starting_structure": "a calculated one from the Alexandria database"}, "values": {"filled_shells": {"Cd 4d": {"electrons_per_atom": 10.0, "centre_eV": -7.46, "lower_mark_eV": -7.7, "upper_mark_eV": -6.7}, "In 5s": {"electrons_per_atom": 2.0, "centre_eV": -1.62, "lower_mark_eV": -3.7, "upper_mark_eV": -0.2}, "In 5p": {"electrons_per_atom": 0.7, "centre_eV": null, "lower_mark_eV": null, "upper_mark_eV": -1.1}, "Cl 3p": {"electrons_per_atom": 5.6, "centre_eV": -2.17, "lower_mark_eV": -4.0, "upper_mark_eV": -1.0}}, "shares_within_0.3_eV_of_the_valence_band_top_percent": {"In 5s": 56, "Cl 3p": 41, "In 5p": 2, "the rest": 1}, "shares_within_0.3_eV_of_the_conduction_band_bottom_percent": {"Cl 3p": 7, "In 5s": 1, "the rest": 92}, "shares_of_the_highest_filled_state_percent": {"In 5s": 53, "Cl 3p": 45, "In 5p": 1, "the rest": 1}, "shares_of_the_lowest_empty_state_percent": {"Cl 3p": 4, "In 5s": 1, "the rest": 94}}, "ground_state": {"method": "r²SCAN+rVV10", "program": "our DFT code", "energy_above_hull_meV_per_atom": 44, "magnetic_order": "none"}, "notes_on_the_results": {"notes": ["Part of In 5p lies far down, among the s bands, which pull its lower mark down to −14.7 eV, and can pull its centre too, which comes out at −4.66 eV, so neither is given as a value.", "The rest of the states lies in shells that aren't named, such as most elements' outer s, or in no orbital, as between the atoms. At the conduction-band bottom it is so large that the named shells are a poor description. Most metals' empty p shells aren't projected on, so their neighbours' counts and shares take in part of that weight.", "The remaining notes are on the crystal's structure and ground state.", "The crystal's relaxation moved far from the starting structure."]}, "run_times": {"this_property": ["Our DFT code, r²SCAN+rVV10 single point with density of states (10 atoms, 80 k-points, 704-point k-mesh for the density of states): 21 s on 16 vCPUs (Intel Xeon)."]}}